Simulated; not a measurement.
{"material": "amorphous Si₈₅Al₁₅ oxide", "family": "silicate glasses and oxynitrides", "design": {"base": "Si", "second": "Al", "second_percent": 15, "third": null, "third_percent": 0, "fourth": null, "fourth_percent": 0, "nitrogen": 0}, "nominal_atomic_percent": {"Al": 5.13, "O": 65.81, "Si": 29.06}, "method": "One cell of this glass, which learned potentials quenched from the melt and DFT then relaxed. One cell's values scatter about the glass's. Springs kept the hot anions from pairing. So fast a quench leaves more disorder than a real glass has, and the composition may really crystallise or unmix. VASP then calculated the cells in r²SCAN+rVV10 at one k-point, without spin. A cell counts as relaxed if no force is over 0.15 eV/Å. A learned potential proposes how the ions follow a strain or a field, and directions in which it slides are pinned. That can leave one cell's modulus a fifth too high. The moduli are Voigt's averages, an upper bound. Neighbours are counted within 1.32 times the cation's usual distance to its three nearest anions, and their means are over the cations. The mean bond length averages each kind of bond's median. The formation energy is from the elements' crystals and molecules, whose runs had their own cutoff and k-meshes, with no correction. The electrons' responses are plain r²SCAN's. The spectrum is of independent electrons on a finer mesh, with the empty bands raised by HSE06's shift. Tauc's line is fitted where α is 30,000 to 200,000 per cm, and no gap is given where it ends well below the cells' lowest transitions. The index is at 633 nm, from ε∞ in a finite field, with that spectrum's dispersion.", "check_against_measurements": {"summary": "Against measurements on dense films and bulk glasses of oxides and oxynitrides, this method's mean error, and its root-mean-square error in a change, were: density 1% low and 5% (45 cases); Young's modulus 18% low and 21% (29 cases); index 1% high and 3% (34 cases); dielectric constant κ 3% low and 37% (76 cases); Tauc gap 13% low and 23% (31 cases, and 1 with no value). Over amorphous materials of all sorts, they were 1% high and 2% for 50 bond lengths, and 1% high and 13% for 53 coordination numbers. No formation energy or thermal conductivity was compared.", "properties": {"density": {"bar": "met", "least_change_taken_as_resolved": "12%"}, "Young's modulus": {"bar": "missed, with an error in a change of 21% (23% among films), against a bar of 11% and 64% for predicting no change", "least_change_taken_as_resolved": "26%"}, "refractive index": {"bar": "missed, with an error in a change of 4.1% among films, against a bar of 3.5% and 19% for predicting no change", "least_change_taken_as_resolved": "7%"}, "dielectric constant κ": {"bar": "missed, with an error in a change of 37% (45% among films), against a bar of 15% and 90% for predicting no change", "least_change_taken_as_resolved": "57%"}, "Tauc gap": {"bar": "missed, with an error in a change of 23%, against a bar of 9% and 39% for predicting no change", "least_change_taken_as_resolved": "26%"}, "mean bond length": {"bar": "missed, with an error in a change of 2.7% among films, against a bar of 2% and 22% for predicting no change", "least_change_taken_as_resolved": "4%"}, "mean coordination number": {"bar": "missed, with an error in a change of 13% (15% among films), against a bar of 10% and 69% for predicting no change", "least_change_taken_as_resolved": "17%"}}}, "atoms_in_the_cell": {"Al": 6, "O": 67, "Si": 29}, "density_g_per_cm3": 2.346, "youngs_modulus_gpa": 67.082, "mean_coordination": 4.029, "mean_bond_length_angstrom": 1.643, "formation_energy_ev_per_atom": -2.986, "static_dielectric_constant": 4.341, "refractive_index": 1.495, "tauc_gap_ev": 7.079, "bulk_modulus_gpa": 34.581, "shear_modulus_gpa": 28.505, "electronic_dielectric_constant": 2.212, "hse06_gap_between_levels_at_gamma_ev": 6.002, "failures": [], "structure_from_the_learned_potential": {"cubic_cell_side_angstrom": 11.38, "positions_angstrom": {"Al": [[3.091, 8.69, 2.623], [5.843, 10.218, 1.391], [4.794, 10.642, 10.107], [1.031, 3.083, 1.007], [6.771, 8.147, 11.187], [9.315, 0.069, 10.66]], "O": [[11.168, 0.516, 6.886], [10.954, 0.24, 11.377], [3.505, 9.988, 9.188], [8.877, 9.814, 10.823], [1.497, 1.592, 4.3], [5.618, 0.434, 9.18], [4.269, 6.102, 4.462], [1.276, 10.529, 5.148], [4.278, 11.37, 0.339], [1.262, 9.372, 10.38], [1.273, 9.886, 7.737], [10.961, 8.738, 3.435], [11.148, 6.118, 7.286], [2.536, 8.066, 4.164], [8.871, 7.195, 2.75], [1.425, 4.688, 0.773], [0.271, 2.634, 10.771], [5.866, 3.673, 3.24], [1.5, 7.301, 0.626], [8.964, 1.924, 6.746], [7.124, 8.832, 1.515], [4.157, 2.268, 10.39], [5.875, 9.664, 11.038], [4.358, 2.352, 1.609], [1.783, 9.904, 2.462], [1.988, 5.884, 5.655], [8.114, 1.139, 11.324], [5.583, 10.141, 5.179], [11.111, 6.326, 2.105], [10.342, 2.322, 4.578], [6.827, 3.275, 0.816], [6.143, 0.014, 2.72], [9.08, 3.434, 10.55], [9.553, 4.454, 6.006], [11.055, 0.029, 3.302], [1.229, 7.008, 9.348], [8.977, 7.124, 6.433], [9.606, 8.723, 8.495], [4.701, 2.563, 7.91], [11.066, 4.931, 9.634], [3.771, 7.342, 1.776], [3.065, 3.559, 6.142], [6.255, 4.889, 5.588], [4.631, 9.565, 2.649], [9.497, 0.408, 8.946], [4.698, 4.885, 1.303], [10.573, 7.795, 10.783], [8.003, 7.507, 10.195], [2.064, 1.57, 0.523], [6.273, 6.622, 2.537], [3.653, 0.09, 4.013], [7.761, 9.367, 6.577], [2.05, 5.764, 3.007], [6.7, 2.779, 9.663], [7.288, 8.593, 4.114], [3.123, 0.991, 6.339], [10.708, 2.661, 8.431], [1.581, 0.416, 9.563], [4.223, 5.76, 7.05], [5.627, 6.903, 11.367], [10.654, 6.419, 4.64], [10.453, 9.412, 6.206], [7.801, 2.967, 4.72], [0.101, 2.487, 2.272], [1.903, 4.854, 8.097], [5.861, 7.564, 6.058], [5.291, 2.356, 5.4]], "Si": [[7.375, 7.775, 2.744], [5.49, 3.548, 1.701], [2.438, 0.483, 4.968], [5.052, 6.465, 1.402], [0.812, 1.018, 10.827], [0.634, 5.73, 8.583], [0.016, 1.62, 3.598], [10.04, 1.318, 7.782], [1.247, 6.026, 1.626], [2.797, 5.023, 6.768], [6.602, 8.905, 5.528], [5.342, 1.995, 9.267], [10.085, 5.981, 6.085], [2.689, 6.48, 4.308], [10.507, 3.449, 9.816], [9.272, 8.461, 10.072], [10.396, 7.192, 3.245], [4.069, 2.343, 6.464], [9.184, 2.948, 5.511], [5.202, 6.111, 5.79], [0.525, 10.032, 3.415], [5.082, 10.741, 3.747], [1.943, 10.216, 9.185], [0.79, 7.853, 10.66], [9.175, 8.652, 6.956], [0.287, 10.399, 6.583], [7.682, 2.634, 10.964], [6.285, 3.484, 4.754], [3.774, 1.519, 0.38]]}}, "structure_relaxed_by_dft": {"cubic_cell_side_angstrom": 11.318, "positions_angstrom": {"Al": [[3.079, 8.666, 2.571], [5.827, 10.197, 1.334], [4.808, 10.587, 9.997], [1.052, 3.063, 0.993], [6.751, 8.101, 11.088], [9.23, 0.037, 10.604]], "O": [[11.096, 0.502, 6.837], [10.865, 0.23, 11.307], [3.506, 9.926, 9.11], [8.827, 9.709, 10.783], [1.49, 1.6, 4.233], [5.576, 0.476, 9.07], [4.269, 6.146, 4.505], [1.275, 10.481, 5.082], [4.308, 11.287, 0.332], [1.263, 9.323, 10.318], [1.282, 9.81, 7.663], [10.929, 8.67, 3.368], [11.073, 6.101, 7.274], [2.518, 8.08, 4.126], [8.833, 7.145, 2.707], [1.517, 4.652, 0.78], [0.291, 2.614, 10.706], [5.747, 3.719, 3.268], [1.512, 7.281, 0.663], [8.87, 1.893, 6.702], [7.069, 8.771, 1.495], [4.112, 2.253, 10.362], [5.912, 9.637, 10.915], [4.315, 2.311, 1.649], [1.784, 9.882, 2.384], [1.983, 5.931, 5.682], [8.0, 1.081, 11.261], [5.557, 10.099, 5.143], [11.07, 6.226, 2.091], [10.283, 2.312, 4.559], [6.787, 3.229, 0.88], [6.146, 0.035, 2.683], [9.03, 3.374, 10.545], [9.491, 4.423, 6.0], [10.974, 0.031, 3.263], [1.265, 6.943, 9.319], [8.9, 7.081, 6.399], [9.589, 8.674, 8.444], [4.607, 2.633, 7.891], [10.981, 4.904, 9.611], [3.757, 7.287, 1.782], [3.046, 3.575, 6.044], [6.228, 4.879, 5.616], [4.616, 9.537, 2.602], [9.413, 0.382, 8.897], [4.649, 4.835, 1.23], [10.535, 7.713, 10.733], [7.976, 7.406, 10.116], [2.047, 1.514, 0.539], [6.257, 6.525, 2.46], [3.653, 0.127, 3.972], [7.743, 9.362, 6.533], [2.061, 5.732, 3.047], [6.638, 2.809, 9.642], [7.203, 8.464, 4.107], [3.08, 1.0, 6.311], [10.624, 2.635, 8.386], [1.569, 0.413, 9.485], [4.195, 5.722, 7.09], [5.563, 6.894, 11.247], [10.601, 6.386, 4.623], [10.412, 9.332, 6.131], [7.751, 2.975, 4.655], [0.065, 2.494, 2.227], [1.86, 4.764, 8.062], [5.835, 7.558, 6.14], [5.28, 2.332, 5.407]], "Si": [[7.329, 7.7, 2.71], [5.429, 3.525, 1.725], [2.427, 0.499, 4.918], [5.017, 6.412, 1.342], [0.802, 0.99, 10.764], [0.624, 5.682, 8.558], [11.315, 1.623, 3.553], [9.957, 1.29, 7.731], [1.29, 5.979, 1.642], [2.771, 5.002, 6.754], [6.565, 8.867, 5.52], [5.284, 2.033, 9.216], [10.022, 5.947, 6.063], [2.687, 6.499, 4.326], [10.437, 3.414, 9.777], [9.241, 8.371, 10.012], [10.355, 7.127, 3.209], [4.025, 2.354, 6.431], [9.116, 2.929, 5.479], [5.183, 6.104, 5.848], [0.527, 9.984, 3.349], [5.076, 10.705, 3.705], [1.943, 10.152, 9.109], [0.814, 7.801, 10.618], [9.138, 8.608, 6.909], [0.296, 10.332, 6.514], [7.614, 2.602, 10.939], [6.238, 3.489, 4.756], [3.751, 1.484, 0.408]]}}, "run_times": ["melt and quench on the learned potential PET-MAD-S 1.6 (with VASP's single points, to correct its pressure), 4 runs (97 to 102 atoms): 5,007 to 5,556 s each on 4 vCPUs (AMD EPYC).", "r²SCAN+rVV10 relaxation in VASP, 6 runs (97 to 102 atoms): 191 to 400 s each on 16 vCPUs (AMD EPYC, Intel Xeon).", "r²SCAN response to a field in VASP, 4 runs (97 to 102 atoms): 709 to 927 s each on 16 vCPUs (AMD EPYC, Intel Xeon).", "r²SCAN+rVV10 force constants in VASP, 4 runs (97 to 102 atoms): 413 to 784 s each on 16 vCPUs (AMD EPYC, Intel Xeon).", "r²SCAN+rVV10 elastic constants in VASP, 6 runs (97 to 102 atoms): 454 to 1,148 s each on 16 vCPUs (AMD EPYC, Intel Xeon).", "HSE06 levels in VASP, 4 runs (97 to 102 atoms): 81 to 132 s each on 16 vCPUs (AMD EPYC, Intel Xeon).", "r²SCAN optical spectrum in VASP, 4 runs (97 to 102 atoms): 403 to 768 s each on 16 vCPUs (AMD EPYC, Intel Xeon).", "r²SCAN response to a field in VASP (again, by damped steps, as the Born charges had missed their sum rule) (97 atoms): 1,264 s on 16 vCPUs (AMD EPYC).", "melt and quench on the learned potential PET-MAD-S 1.6, 2 runs (102 atoms): 7,763 to 7,839 s each on 4 vCPUs (AMD EPYC)."]}